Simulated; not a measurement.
{"formula": "ScPdPtAu", "space_group": "I-4m2", "property": "plasma frequency and Fermi velocity", "method": {"name": "r²SCAN", "program": "The DFT code and BoltzTraP2 26.3.1", "known_error": "In our tests on 28 metals, its plasma frequencies missed the measured ones by 13% in the median and were mostly too high, most of all in the magnets Fe and FeSn, at 1.7 and 2.6 times the measured."}, "notes": ["BoltzTraP2 interpolated the bands from 301 irreducible k-points. The sums over the Fermi surface are at 300 K, without spin–orbit coupling. The plasma frequency is Drude's, unscreened. All electrons are taken to have one mean free path λ, which isn't calculated. Correlations that make electrons heavier are left out."], "values": {"plasma_frequency_eV": 4.66, "rms_fermi_velocity_1e5_m_per_s": 6.89, "resistivity_times_mean_free_path_1e-16_ohm_m2": 16.2, "lowest_plasma_frequency_eV": 3.96, "highest_plasma_frequency_eV": 5.82, "resistivity_times_mean_free_path_along_best_axis_1e-16_ohm_m2": 10.6, "resistivity_times_mean_free_path_along_worst_axis_1e-16_ohm_m2": 22.1}, "structure": {"cell": {"a": 4.1, "c": 7.856}, "sites": [["Sc", "2a", 0, 0, 0], ["Pd", "2c", 0, 0.5, 0.25], ["Pt", "2d", 0, 0.5, 0.75], ["Au", "2b", 0, 0, 0.5]], "relaxed_in": "r²SCAN", "starting_structure": "a calculated one from the Alexandria database"}, "ground_state": {"method": "r²SCAN", "program": "dft", "energy_above_hull_meV_per_atom": 41, "magnetic_order": "none"}, "notes_on_the_results": {"notes": ["The plasma frequency is 3.96 eV in the ab plane and 5.82 along c, with a root mean square of 4.66. On their own k-mesh, these sums have 0.29 states per eV and atom at the Fermi level.", "The resistivity times λ is 22.1 × 10⁻¹⁶ Ω m² in the ab plane and 10.6 along c, with a harmonic mean of 16.2."]}, "run_times": {"this_property": ["r²SCAN single point with band energies, 3 runs (4 atoms, 800 k-points): from 11 s (bands at 105 k-points) to 18 s (bands at 320 k-points) on 4 vCPUs (AMD EPYC), summing to 45 s.", "BoltzTraP2, band interpolation and Boltzmann transport, 2 runs (4 atoms, 3 bands): 7 s (105 irreducible k-points) and 7 s (301 irreducible k-points) on 4 vCPUs (AMD EPYC).", "Together these used 3.9 vCPU-minutes."]}}